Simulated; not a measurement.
{"material": "amorphous Mg₀.₆Lu₀.₄O₁.₀₃N₀.₁₁ on Ge", "family": "amorphous insulators on silicon, germanium and other cubic channels", "design": {"channel": "Ge", "host": "Mg", "guest": "Lu", "share": 0.4, "nitrogen": 0.1}, "what": "one periodic stack of amorphous Mg₀.₆Lu₀.₄O₁.₀₃N₀.₁₁ and Ge(001), with two interfaces", "formula": "Lu27Mg40Ge88N9O83", "method": "A stack is periodic, with two abrupt interfaces on Ge(001), and has no native oxide, interlayer, hydrogen or fixed charge. The insulator has just enough extra anions to take the electrons of the faces' cut bonds. The insulator was melted and quenched between the faces by the learned potential PET-MAD, with every mass set to 25 u, under restraints that keep the channel whole, its back bonds free of anions, the anions apart and the film unpolarised. Then r²SCAN relaxed it for up to about eight steps at one k-point, with the channel's inner planes held, and lined up the two sides by the potentials at their atoms. The insulator's edges are medians over 6 cells of the glass alone, which PET-MAD quenched and r²SCAN relaxed. They are from PBE0 with 1/ε∞ of exact exchange, in one snapshot of PET-MAD's zero-point and 300 K vibrations. The channel's edges are HSE06's at r²SCAN's lattice, with the valence edge raised as spin–orbit coupling raises r²SCAN's. The code is our DFT code, but for the channel's lattice and spin–orbit shift and the glass's ε∞, which are VASP's.", "check_against_measurements": {"summary": "This method failed its check, against internal photoemission from one group on 12 channels and photoemission from seven groups on silicon. Between channels, a change in the insulator's conduction edge over the channel's valence edge was 0.68 eV off (root mean square), where 0.5 was allowed and predicting no change gives 0.70. A change of insulator was 0.69 eV off for electrons, against 0.64, and 0.87 for holes, against 0.92. Without silica, both were about twice as far off as predicting no change. Against internal photoemission, the conduction edges of insulators other than silica lay 0.5 eV too low on silicon, on average, and 0.5 eV too high on germanium. Barriers for holes were 0.7 eV too high on average, and Al₂O₃'s and HfO₂'s on silicon 0.9 to 2.3 eV too high. Nine of the alloy channels weren't compared, SiGe among them. The channel's gap, which the barrier for electrons subtracts, is unchecked, as are the density, the permittivity and the bonds.", "properties": {}}, "caveats": ["The potential feels no long-range field, and it sets where the ions near the interface end up, and so the interface's dipole. Melting eight pairs again in r²SCAN moved their mean barriers by up to 0.7 eV, and the standard errors leave that out.", "A stack has a gap if r²SCAN gives it over 0.3 eV at its one k-point. The others are averaged in, and the mean is unsound if they are the majority.", "By our own rule, a cell is partly crystallised if its cations' strongest Bragg peak is over half a perfect crystal's. Glassy ones have 0.15 to 0.4 of it, and some lie between.", "The hybrid's gaps of these glasses can miss those of real films by about 2 eV either way. Silica's is 9.9 eV against a measured 8.9 (Afanas'ev and Stesmans, 2000)."], "this_stack": {"electron_barrier_ev": 2.219, "hole_barrier_ev": 1.72, "r2scan_gap_at_one_k_point_ev": 0.543}, "mean_of_all_stacks": {"electron_barrier_ev": 2.326, "hole_barrier_ev": 1.612, "percent_with_a_gap": 50.0}, "partly_crystallised": false, "strongest_bragg_peak_of_the_cations": 0.23, "mean_atom_of_the_channel_faces": {"bonds_to_insulator_anions": 1.938, "bonds_to_insulator_cations": 0.312, "bonds_along_the_face": 0.125, "share_with_under_four_bonds": 0.0}, "largest_force_left_ev_angstrom": 0.071, "quench_ps": 14.1, "structure_from_learned_potential": {"lattice_angstrom": [[11.361, 0.0, 0.0], [0.0, 11.361, 0.0], [0.0, 0.0, 32.519]], "sites_fractional": [["Ge", 0.9784, 0.9923, 0.4401], ["Ge", 0.277, 0.2796, 0.4299], ["Ge", 0.0281, 0.5088, 0.4446], ["Ge", 0.2532, 0.733, 0.4379], ["Ge", 0.5103, 0.0193, 0.4273], ["Ge", 0.7378, 0.2334, 0.4312], ["Ge", 0.444, 0.4186, 0.4447], ["Ge", 0.7668, 0.7918, 0.4462], ["Ge", 0.1248, 0.3828, 0.3916], ["Ge", 0.371, 0.1319, 0.3867], ["Ge", 0.1272, 0.8772, 0.3987], ["Ge", 0.3895, 0.611, 0.3946], ["Ge", 0.6182, 0.3865, 0.3952], ["Ge", 0.8781, 0.1198, 0.3898], ["Ge", 0.6315, 0.8709, 0.392], ["Ge", 0.8753, 0.6297, 0.4032], ["Ge", 0.002, 0.2515, 0.3497], ["Ge", 0.2447, 0.9963, 0.3499], ["Ge", 0.9996, 0.7506, 0.3537], ["Ge", 0.2528, 0.5051, 0.3486], ["Ge", 0.5061, 0.256, 0.3479], ["Ge", 0.749, 0.9995, 0.3478], ["Ge", 0.4997, 0.747, 0.3502], ["Ge", 0.7536, 0.5075, 0.3532], ["Ge", 0.125, 0.125, 0.3057], ["Ge", 0.375, 0.375, 0.3057], ["Ge", 0.125, 0.625, 0.3057], ["Ge", 0.375, 0.875, 0.3057], ["Ge", 0.625, 0.125, 0.3057], ["Ge", 0.875, 0.375, 0.3057], ["Ge", 0.625, 0.625, 0.3057], ["Ge", 0.875, 0.875, 0.3057], ["Ge", 0.0, 0.0, 0.262], ["Ge", 0.25, 0.25, 0.262], ["Ge", 0.0, 0.5, 0.262], ["Ge", 0.25, 0.75, 0.262], ["Ge", 0.5, 0.0, 0.262], ["Ge", 0.75, 0.25, 0.262], ["Ge", 0.5, 0.5, 0.262], ["Ge", 0.75, 0.75, 0.262], ["Ge", 0.125, 0.375, 0.2183], ["Ge", 0.375, 0.125, 0.2183], ["Ge", 0.125, 0.875, 0.2183], ["Ge", 0.375, 0.625, 0.2183], ["Ge", 0.625, 0.375, 0.2183], ["Ge", 0.875, 0.125, 0.2183], ["Ge", 0.625, 0.875, 0.2183], ["Ge", 0.875, 0.625, 0.2183], ["Ge", 0.0, 0.25, 0.1747], ["Ge", 0.25, 0.0, 0.1747], ["Ge", 0.0, 0.75, 0.1747], ["Ge", 0.25, 0.5, 0.1747], ["Ge", 0.5, 0.25, 0.1747], ["Ge", 0.75, 0.0, 0.1747], ["Ge", 0.5, 0.75, 0.1747], ["Ge", 0.75, 0.5, 0.1747], ["Ge", 0.125, 0.125, 0.131], ["Ge", 0.375, 0.375, 0.131], ["Ge", 0.125, 0.625, 0.131], ["Ge", 0.375, 0.875, 0.131], ["Ge", 0.625, 0.125, 0.131], ["Ge", 0.875, 0.375, 0.131], ["Ge", 0.625, 0.625, 0.131], ["Ge", 0.875, 0.875, 0.131], ["Ge", 0.0033, 0.995, 0.0844], ["Ge", 0.2539, 0.2443, 0.0877], ["Ge", 0.998, 0.5032, 0.0868], ["Ge", 0.258, 0.7406, 0.0866], ["Ge", 0.5063, 0.9973, 0.0848], ["Ge", 0.7548, 0.2434, 0.09], ["Ge", 0.5025, 0.5002, 0.0867], ["Ge", 0.7568, 0.7495, 0.0829], ["Ge", 0.1157, 0.3602, 0.0482], ["Ge", 0.3819, 0.1291, 0.0423], ["Ge", 0.1359, 0.8627, 0.042], ["Ge", 0.3733, 0.6088, 0.039], ["Ge", 0.6434, 0.3783, 0.049], ["Ge", 0.862, 0.1159, 0.0431], ["Ge", 0.6363, 0.8789, 0.0369], ["Ge", 0.8971, 0.6367, 0.0374], ["Ge", 0.9781, 0.2516, 0.0027], ["Ge", 0.2802, 0.9769, 0.0008], ["Ge", 0.0572, 0.727, 0.9885], ["Ge", 0.222, 0.4763, 0.999], ["Ge", 0.5235, 0.2577, 0.0044], ["Ge", 0.7328, 0.0328, 0.9874], ["Ge", 0.4933, 0.755, 0.9984], ["Ge", 0.7893, 0.4754, 0.0038], ["Mg", 0.2681, 0.1129, 0.6975], ["O", 0.4881, 0.5563, 0.7242], ["O", 0.8902, 0.5831, 0.8959], ["O", 0.4455, 0.1813, 0.5466], ["Lu", 0.8455, 0.0544, 0.5207], ["O", 0.2386, 0.2276, 0.4795], ["O", 0.7752, 0.2414, 0.4841], ["O", 0.1631, 0.2315, 0.7234], ["Lu", 0.0781, 0.0481, 0.5729], ["Mg", 0.189, 0.5154, 0.588], ["O", 0.6152, 0.5495, 0.8817], ["O", 0.0429, 0.0396, 0.8841], ["O", 0.6645, 0.7733, 0.4876], ["O", 0.2372, 0.7136, 0.6828], ["O", 0.0575, 0.047, 0.7912], ["Mg", 0.7198, 0.1569, 0.7992], ["Lu", 0.1344, 0.6507, 0.7404], ["Lu", 0.3899, 0.988, 0.6205], ["Lu", 0.3646, 0.57, 0.6736], ["Lu", 0.5176, 0.2094, 0.6725], ["O", 0.3011, 0.7623, 0.4881], ["Mg", 0.4572, 0.1243, 0.761], ["Mg", 0.0695, 0.4555, 0.929], ["O", 0.2244, 0.4873, 0.7229], ["O", 0.0216, 0.1613, 0.9594], ["Mg", 0.5917, 0.2155, 0.921], ["Lu", 0.8719, 0.3368, 0.5281], ["N", 0.0416, 0.8156, 0.9434], ["Mg", 0.92, 0.5872, 0.6635], ["O", 0.0827, 0.802, 0.8538], ["O", 0.1165, 0.5728, 0.7978], ["Lu", 0.6387, 0.46, 0.6071], ["O", 0.9962, 0.0914, 0.4804], ["O", 0.518, 0.316, 0.6119], ["Mg", 0.5968, 0.1888, 0.5793], ["Mg", 0.4665, 0.6307, 0.7788], ["Mg", 0.8284, 0.8066, 0.5976], ["O", 0.3988, 0.5348, 0.4779], ["Mg", 0.98, 0.9814, 0.9421], ["Mg", 0.5401, 0.3941, 0.7456], ["O", 0.0209, 0.4125, 0.5752], ["O", 0.7346, 0.286, 0.8979], ["O", 0.6592, 0.0683, 0.5355], ["Lu", 0.5692, 0.9037, 0.5294], ["Mg", 0.195, 0.6703, 0.8371], ["Lu", 0.1741, 0.1382, 0.8381], ["O", 0.4267, 0.4521, 0.7961], ["O", 0.6673, 0.0793, 0.7026], ["O", 0.1103, 0.3057, 0.8084], ["N", 0.0082, 0.442, 0.4936], ["N", 0.1452, 0.6712, 0.5544], ["O", 0.9042, 0.3781, 0.9777], ["Mg", 0.2574, 0.6283, 0.9238], ["O", 0.2667, 0.2155, 0.888], ["O", 0.9542, 0.6691, 0.7206], ["Lu", 0.0224, 0.4606, 0.8383], ["Mg", 0.5807, 0.762, 0.6267], ["Mg", 0.9147, 0.2963, 0.6109], ["N", 0.922, 0.932, 0.5654], ["O", 0.8433, 0.1855, 0.6553], ["O", 0.7168, 0.8052, 0.7369], ["Mg", 0.0285, 0.2112, 0.7646], ["O", 0.5698, 0.0532, 0.8026], ["Lu", 0.4733, 0.6943, 0.8811], ["O", 0.6243, 0.8173, 0.8666], ["Lu", 0.8109, 0.6528, 0.7647], ["Mg", 0.252, 0.5913, 0.5073], ["O", 0.5691, 0.076, 0.6241], ["O", 0.6059, 0.5312, 0.549], ["Mg", 0.4685, 0.4559, 0.5257], ["O", 0.7582, 0.3289, 0.5809], ["N", 0.2701, 0.4394, 0.6357], ["O", 0.2156, 0.3695, 0.9544], ["O", 0.1895, 0.9589, 0.6921], ["N", 0.1377, 0.5908, 0.9715], ["Lu", 0.9567, 0.9358, 0.8316], ["O", 0.5298, 0.0425, 0.904], ["Mg", 0.401, 0.938, 0.9246], ["Mg", 0.0136, 0.6985, 0.8972], ["O", 0.3202, 0.7863, 0.9073], ["Lu", 0.003, 0.8105, 0.5251], ["O", 0.4899, 0.3352, 0.9579], ["O", 0.9381, 0.9573, 0.7131], ["O", 0.2021, 0.1879, 0.5608], ["O", 0.8301, 0.7957, 0.8164], ["O", 0.7663, 0.5263, 0.6511], ["N", 0.8014, 0.0203, 0.9374], ["O", 0.873, 0.6781, 0.5447], ["Mg", 0.5506, 0.5148, 0.9396], ["Mg", 0.0888, 0.9485, 0.7412], ["O", 0.1436, 0.6209, 0.4559], ["O", 0.2501, 0.0212, 0.9484], ["O", 0.2034, 0.8208, 0.7622], ["O", 0.9403, 0.1858, 0.5575], ["Mg", 0.1817, 0.1829, 0.9374], ["Mg", 0.326, 0.8586, 0.7127], ["Mg", 0.8431, 0.0994, 0.7129], ["Mg", 0.7908, 0.3887, 0.7806], ["Mg", 0.6847, 0.9694, 0.8897], ["O", 0.4049, 0.8855, 0.9837], ["Mg", 0.1509, 0.3266, 0.524], ["O", 0.1572, 0.9489, 0.5249], ["O", 0.4879, 0.2821, 0.8769], ["O", 0.6238, 0.1241, 0.4418], ["Lu", 0.7541, 0.654, 0.857], ["O", 0.2029, 0.9312, 0.6063], ["O", 0.4249, 0.2708, 0.7298], ["Mg", 0.8515, 0.8246, 0.6922], ["O", 0.3297, 0.1744, 0.7997], ["O", 0.7122, 0.4967, 0.9584], ["Mg", 0.2576, 0.8218, 0.5476], ["O", 0.6412, 0.3169, 0.795], ["O", 0.9766, 0.3474, 0.8926], ["Mg", 0.3289, 0.8584, 0.803], ["O", 0.2984, 0.9777, 0.851], ["N", 0.8816, 0.8872, 0.4694], ["Lu", 0.8079, 0.3494, 0.6929], ["O", 0.6543, 0.792, 0.5738], ["O", 0.8513, 0.5179, 0.8146], ["Mg", 0.633, 0.545, 0.6906], ["O", 0.6306, 0.6547, 0.8021], ["O", 0.4669, 0.8306, 0.7606], ["O", 0.4552, 0.8475, 0.6588], ["Lu", 0.1194, 0.8285, 0.6497], ["Mg", 0.9988, 0.5616, 0.5448], ["Lu", 0.1487, 0.3734, 0.6798], ["O", 0.5308, 0.6927, 0.951], ["O", 0.2885, 0.4343, 0.5445], ["O", 0.3925, 0.5276, 0.9087], ["O", 0.719, 0.8691, 0.6524], ["O", 0.1338, 0.5671, 0.884], ["Mg", 0.7291, 0.0463, 0.6436], ["O", 0.4191, 0.0301, 0.7128], ["Lu", 0.6334, 0.8478, 0.7982], ["O", 0.3357, 0.1624, 0.6444], ["Lu", 0.5805, 0.9129, 0.7043], ["Lu", 0.5542, 0.4134, 0.8409], ["O", 0.9441, 0.7518, 0.6425], ["O", 0.6194, 0.3605, 0.6885], ["O", 0.9737, 0.4149, 0.6661], ["Lu", 0.4376, 0.1156, 0.8518], ["O", 0.4024, 0.9197, 0.5584], ["O", 0.3652, 0.7007, 0.8258], ["Mg", 0.3569, 0.3538, 0.9128], ["Mg", 0.5603, 0.1742, 0.4976], ["Lu", 0.8805, 0.1756, 0.8961], ["O", 0.6238, 0.1532, 0.9793], ["O", 0.7507, 0.4967, 0.7358], ["Mg", 0.701, 0.6658, 0.5347], ["Lu", 0.3059, 0.0817, 0.517], ["N", 0.8541, 0.2394, 0.7527], ["O", 0.4616, 0.0121, 0.4797], ["Mg", 0.18, 0.8952, 0.8935], ["O", 0.5196, 0.3376, 0.4843], ["Mg", 0.8161, 0.4314, 0.9144], ["Lu", 0.2814, 0.3463, 0.7701], ["O", 0.8043, 0.0603, 0.8464], ["O", 0.5333, 0.6008, 0.6418], ["Lu", 0.3372, 0.2931, 0.5941]]}, "structure_after_r2scan": {"lattice_angstrom": [[11.361, 0.0, 0.0], [0.0, 11.361, 0.0], [0.0, 0.0, 32.519]], "sites_fractional": [["Ge", 0.9685, 0.9946, 0.4411], ["Ge", 0.2688, 0.2741, 0.4299], ["Ge", 0.0201, 0.509, 0.444], ["Ge", 0.2424, 0.7367, 0.4392], ["Ge", 0.5047, 0.02, 0.4287], ["Ge", 0.7292, 0.2352, 0.4319], ["Ge", 0.4354, 0.4094, 0.4439], ["Ge", 0.7597, 0.7933, 0.4475], ["Ge", 0.1188, 0.382, 0.3927], ["Ge", 0.3666, 0.129, 0.3875], ["Ge", 0.1201, 0.8805, 0.3973], ["Ge", 0.3749, 0.6286, 0.392], ["Ge", 0.6126, 0.389, 0.3937], ["Ge", 0.8726, 0.1238, 0.3897], ["Ge", 0.6283, 0.8744, 0.3937], ["Ge", 0.869, 0.6304, 0.4045], ["Ge", 0.0008, 0.2513, 0.3493], ["Ge", 0.2441, 0.9951, 0.3492], ["Ge", 0.9955, 0.7477, 0.3539], ["Ge", 0.2504, 0.5007, 0.3493], ["Ge", 0.5029, 0.2529, 0.3482], ["Ge", 0.7471, 0.9994, 0.348], ["Ge", 0.5031, 0.7497, 0.3497], ["Ge", 0.7526, 0.5075, 0.3527], ["Ge", 0.125, 0.125, 0.3057], ["Ge", 0.375, 0.375, 0.3057], ["Ge", 0.125, 0.625, 0.3057], ["Ge", 0.375, 0.875, 0.3057], ["Ge", 0.625, 0.125, 0.3057], ["Ge", 0.875, 0.375, 0.3057], ["Ge", 0.625, 0.625, 0.3057], ["Ge", 0.875, 0.875, 0.3057], ["Ge", 0.0, 0.0, 0.262], ["Ge", 0.25, 0.25, 0.262], ["Ge", 0.0, 0.5, 0.262], ["Ge", 0.25, 0.75, 0.262], ["Ge", 0.5, 0.0, 0.262], ["Ge", 0.75, 0.25, 0.262], ["Ge", 0.5, 0.5, 0.262], ["Ge", 0.75, 0.75, 0.262], ["Ge", 0.125, 0.375, 0.2183], ["Ge", 0.375, 0.125, 0.2183], ["Ge", 0.125, 0.875, 0.2183], ["Ge", 0.375, 0.625, 0.2183], ["Ge", 0.625, 0.375, 0.2183], ["Ge", 0.875, 0.125, 0.2183], ["Ge", 0.625, 0.875, 0.2183], ["Ge", 0.875, 0.625, 0.2183], ["Ge", 0.0, 0.25, 0.1747], ["Ge", 0.25, 0.0, 0.1747], ["Ge", 0.0, 0.75, 0.1747], ["Ge", 0.25, 0.5, 0.1747], ["Ge", 0.5, 0.25, 0.1747], ["Ge", 0.75, 0.0, 0.1747], ["Ge", 0.5, 0.75, 0.1747], ["Ge", 0.75, 0.5, 0.1747], ["Ge", 0.125, 0.125, 0.131], ["Ge", 0.375, 0.375, 0.131], ["Ge", 0.125, 0.625, 0.131], ["Ge", 0.375, 0.875, 0.131], ["Ge", 0.625, 0.125, 0.131], ["Ge", 0.875, 0.375, 0.131], ["Ge", 0.625, 0.625, 0.131], ["Ge", 0.875, 0.875, 0.131], ["Ge", 0.0022, 0.9956, 0.0853], ["Ge", 0.2522, 0.2459, 0.0886], ["Ge", 0.9966, 0.504, 0.0874], ["Ge", 0.2564, 0.7413, 0.087], ["Ge", 0.5045, 0.9983, 0.0855], ["Ge", 0.753, 0.2443, 0.0908], ["Ge", 0.5008, 0.5018, 0.0873], ["Ge", 0.7546, 0.7515, 0.0836], ["Ge", 0.114, 0.3608, 0.049], ["Ge", 0.3785, 0.1302, 0.0432], ["Ge", 0.1325, 0.8635, 0.0429], ["Ge", 0.3704, 0.6092, 0.039], ["Ge", 0.6392, 0.3777, 0.05], ["Ge", 0.8593, 0.1152, 0.0444], ["Ge", 0.6317, 0.8799, 0.0375], ["Ge", 0.8926, 0.6371, 0.0382], ["Ge", 0.9726, 0.2538, 0.0049], ["Ge", 0.2769, 0.9781, 0.0025], ["Ge", 0.0506, 0.7307, 0.9899], ["Ge", 0.2139, 0.4798, 0.9999], ["Ge", 0.5197, 0.2573, 0.0061], ["Ge", 0.7282, 0.0351, 0.9891], ["Ge", 0.4877, 0.7575, 0.9995], ["Ge", 0.7827, 0.4764, 0.0054], ["Mg", 0.2685, 0.1258, 0.7028], ["O", 0.4763, 0.5594, 0.7251], ["O", 0.8792, 0.5877, 0.8985], ["O", 0.4393, 0.188, 0.5472], ["Lu", 0.8374, 0.058, 0.5225], ["O", 0.2333, 0.2254, 0.4798], ["O", 0.7668, 0.2454, 0.4843], ["O", 0.1522, 0.2375, 0.7267], ["Lu", 0.0694, 0.0493, 0.5749], ["Mg", 0.1767, 0.5204, 0.5878], ["O", 0.6082, 0.5491, 0.8837], ["O", 0.0348, 0.0412, 0.8863], ["O", 0.6556, 0.7781, 0.4884], ["O", 0.2203, 0.7223, 0.6859], ["O", 0.0442, 0.049, 0.7933], ["Mg", 0.7135, 0.1571, 0.7987], ["Lu", 0.1223, 0.6511, 0.7413], ["Lu", 0.3724, 0.9894, 0.6253], ["Lu", 0.3512, 0.5782, 0.6741], ["Lu", 0.5089, 0.2087, 0.6744], ["O", 0.2967, 0.7609, 0.4883], ["Mg", 0.4508, 0.13, 0.7633], ["Mg", 0.0581, 0.4586, 0.9309], ["O", 0.2156, 0.49, 0.7235], ["O", 0.015, 0.1653, 0.9613], ["Mg", 0.5827, 0.2173, 0.9225], ["Lu", 0.8629, 0.3415, 0.5295], ["N", 0.0352, 0.8191, 0.9448], ["Mg", 0.9088, 0.5857, 0.6635], ["O", 0.0728, 0.8043, 0.8559], ["O", 0.1116, 0.5679, 0.7987], ["Lu", 0.6256, 0.4621, 0.6068], ["O", 0.9888, 0.0941, 0.4807], ["O", 0.5089, 0.3173, 0.615], ["Mg", 0.588, 0.191, 0.5814], ["Mg", 0.456, 0.6319, 0.7801], ["Mg", 0.8179, 0.8075, 0.5987], ["O", 0.3855, 0.5296, 0.4739], ["Mg", 0.9737, 0.9848, 0.9442], ["Mg", 0.5231, 0.3958, 0.7468], ["O", 0.0046, 0.4183, 0.5757], ["O", 0.7258, 0.2861, 0.9003], ["O", 0.6516, 0.0687, 0.5371], ["Lu", 0.5581, 0.9063, 0.5322], ["Mg", 0.1835, 0.6753, 0.8366], ["Lu", 0.1654, 0.14, 0.8401], ["O", 0.4161, 0.4538, 0.7976], ["O", 0.6732, 0.0766, 0.7035], ["O", 0.1002, 0.3063, 0.8115], ["N", 0.0038, 0.4427, 0.4933], ["N", 0.1347, 0.6713, 0.5518], ["O", 0.899, 0.3806, 0.981], ["Mg", 0.2476, 0.6299, 0.9247], ["O", 0.2585, 0.2172, 0.89], ["O", 0.9424, 0.6732, 0.7219], ["Lu", 0.0132, 0.4621, 0.8398], ["Mg", 0.57, 0.7635, 0.6288], ["Mg", 0.9038, 0.3011, 0.6118], ["N", 0.9114, 0.9353, 0.5668], ["O", 0.8388, 0.1861, 0.655], ["O", 0.7117, 0.8124, 0.7397], ["Mg", 0.0186, 0.2158, 0.7668], ["O", 0.5617, 0.0557, 0.8047], ["Lu", 0.4651, 0.6954, 0.8829], ["O", 0.6147, 0.8193, 0.8687], ["Lu", 0.8011, 0.6551, 0.7663], ["Mg", 0.2389, 0.5876, 0.5062], ["O", 0.5578, 0.0753, 0.6259], ["O", 0.591, 0.5323, 0.5481], ["Mg", 0.4549, 0.4552, 0.5243], ["O", 0.7434, 0.3269, 0.581], ["N", 0.2599, 0.4465, 0.6357], ["O", 0.2076, 0.3728, 0.9559], ["O", 0.1976, 0.9695, 0.6999], ["N", 0.1284, 0.5933, 0.9731], ["Lu", 0.9463, 0.9381, 0.8347], ["O", 0.5219, 0.0464, 0.906], ["Mg", 0.3918, 0.9411, 0.9251], ["Mg", 0.0047, 0.7006, 0.8989], ["O", 0.3118, 0.7877, 0.9097], ["Lu", 0.9928, 0.8119, 0.5264], ["O", 0.482, 0.334, 0.96], ["O", 0.9525, 0.9499, 0.7055], ["O", 0.1944, 0.1905, 0.5619], ["O", 0.8205, 0.7983, 0.8189], ["O", 0.7551, 0.5195, 0.6514], ["N", 0.7949, 0.0227, 0.9391], ["O", 0.861, 0.679, 0.544], ["Mg", 0.5427, 0.5162, 0.9414], ["Mg", 0.0887, 0.9519, 0.7455], ["O", 0.1375, 0.6209, 0.4537], ["O", 0.2429, 0.0244, 0.9508], ["O", 0.1904, 0.817, 0.7675], ["O", 0.9327, 0.1899, 0.5577], ["Mg", 0.1755, 0.1867, 0.9397], ["Mg", 0.3226, 0.8564, 0.715], ["Mg", 0.8479, 0.0974, 0.7111], ["Mg", 0.7802, 0.3903, 0.7812], ["Mg", 0.6763, 0.9726, 0.8911], ["O", 0.4001, 0.8881, 0.9848], ["Mg", 0.1432, 0.3248, 0.5236], ["O", 0.1503, 0.9499, 0.5275], ["O", 0.4792, 0.2859, 0.8784], ["O", 0.617, 0.1262, 0.4426], ["Lu", 0.7447, 0.6569, 0.8588], ["O", 0.1827, 0.9419, 0.6135], ["O", 0.4059, 0.2735, 0.7312], ["Mg", 0.8408, 0.8213, 0.6929], ["O", 0.3196, 0.1753, 0.8016], ["O", 0.704, 0.4953, 0.9604], ["Mg", 0.2484, 0.8185, 0.5476], ["O", 0.6307, 0.3169, 0.7959], ["O", 0.9653, 0.3514, 0.8946], ["Mg", 0.3214, 0.8608, 0.8055], ["O", 0.2917, 0.9795, 0.8542], ["N", 0.8751, 0.8885, 0.4697], ["Lu", 0.7983, 0.3472, 0.6941], ["O", 0.6426, 0.791, 0.5752], ["O", 0.8409, 0.5191, 0.8167], ["Mg", 0.622, 0.5419, 0.6916], ["O", 0.6196, 0.6568, 0.8037], ["O", 0.4565, 0.8365, 0.7623], ["O", 0.4438, 0.8467, 0.6619], ["Lu", 0.0933, 0.8511, 0.6596], ["Mg", 0.9884, 0.5645, 0.5439], ["Lu", 0.1411, 0.3747, 0.6803], ["O", 0.5261, 0.6955, 0.9524], ["O", 0.278, 0.4369, 0.5437], ["O", 0.3841, 0.53, 0.9116], ["O", 0.7082, 0.8681, 0.6536], ["O", 0.1234, 0.5699, 0.8854], ["Mg", 0.7209, 0.0464, 0.6437], ["O", 0.4269, 0.0432, 0.7124], ["Lu", 0.6232, 0.8504, 0.8], ["O", 0.3237, 0.1695, 0.6468], ["Lu", 0.5761, 0.9175, 0.7054], ["Lu", 0.5455, 0.4158, 0.8416], ["O", 0.9306, 0.7501, 0.6432], ["O", 0.6093, 0.3575, 0.693], ["O", 0.9653, 0.4157, 0.6676], ["Lu", 0.4301, 0.1186, 0.8534], ["O", 0.3893, 0.9237, 0.5618], ["O", 0.3568, 0.7028, 0.8281], ["Mg", 0.3484, 0.3566, 0.9141], ["Mg", 0.5548, 0.1754, 0.4992], ["Lu", 0.8724, 0.1781, 0.8978], ["O", 0.6191, 0.1535, 0.9811], ["O", 0.7446, 0.5003, 0.7365], ["Mg", 0.6892, 0.6673, 0.5351], ["Lu", 0.3002, 0.083, 0.5198], ["N", 0.8462, 0.2387, 0.7536], ["O", 0.4554, 0.0128, 0.4809], ["Mg", 0.171, 0.8965, 0.8955], ["O", 0.512, 0.3362, 0.4838], ["Mg", 0.8034, 0.435, 0.9143], ["Lu", 0.2664, 0.3524, 0.772], ["O", 0.7957, 0.0631, 0.8484], ["O", 0.5235, 0.6011, 0.6426], ["Lu", 0.3285, 0.2974, 0.5962]]}, "definitions": "The barrier for holes is the channel's valence edge less the insulator's, and that for electrons is the insulator's conduction edge less the channel's. By our own rule, the glass's valence edge passes over one filled level for every 20 anions, which in oxides usually puts it 0.2 to 0.7 eV under the highest, and with nitrogen can put it further. Its conduction edge passes over up to as many empty levels that are spread over fewer than ten atoms.", "run_times": ["r²SCAN and HSE06 on the channel's crystal in our DFT code (8 atoms): 44 s on 16 vCPUs (Intel Xeon).", "melt, quench and vibrations of the glass with PET-MAD, 6 runs (118 atoms): 1,874 to 3,359 s each on 4 vCPUs (AMD EPYC, Intel Xeon).", "r²SCAN relaxation of the glass in our DFT code, 6 runs (118 atoms): 185 to 870 s each on 16 vCPUs (AMD EPYC, Intel Xeon).", "levels of the glass in our DFT code, once with HSE06 and twice with dielectric-dependent PBE0, 6 runs (118 atoms): 615 to 1,138 s each on 16 vCPUs (AMD EPYC, Intel Xeon).", "melt and quench of the insulator on the channel with PET-MAD, 10 runs (247 atoms): 731 to 3,007 s each on 16 vCPUs (AMD EPYC, Intel Xeon).", "r²SCAN relaxation of the stack in our DFT code, 10 runs (247 atoms): 397 to 1,429 s each on 16 vCPUs (AMD EPYC, Intel Xeon)."]}